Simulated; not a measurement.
{"formula": "WMoSe4", "space_group": "P-6m2", "property": "self-trapping of a carrier as a small polaron", "of": {"carrier": "electron"}, "method": {"name": "r²SCAN+rVV10 supercell at one k-point, searched from several distortions in PBEsol, with the carrier's self-interaction avoided by taking its energy from an orbital of the distorted, neutral cell and its forces from a run with a twentieth of it", "program": "VASP 6.6.1, with our DFT code for the permittivities", "known_error": "In 34 cases in oxides and halides, of which only three were free holes, it agreed with measurement on whether a carrier traps itself."}, "notes": ["A starting distortion around a single atom was calculated for Mo, and for no other element.", "The values leave out spin–orbit coupling."], "caution": "The crystal's structure or ground state is in some doubt; see the notes after the results.", "values": {"trapping_energy_eV": 0.0}, "structure": {"cell": {"a": 3.305, "c": 13.125}, "sites": [["W", "1a", 0, 0, 0], ["Mo", "1d", "1/3", "2/3", 0.5], ["Se", "2h", "1/3", "2/3", 0.1267], ["Se", "2i", "2/3", "1/3", 0.3737]], "relaxed_in": "r²SCAN+rVV10", "starting_structure": "a calculated one from the Open Quantum Materials Database"}, "ground_state": {"method": "r²SCAN+rVV10", "program": "our DFT code", "energy_above_hull_meV_per_atom": 3, "magnetic_order": "none"}, "notes_on_the_results": {"notes": ["The supercell has 54 atoms, and its images lie 9.9 Å apart. In that cell, at one mean-value k-point, away from Γ, VASP relaxed two starting distortions with PBEsol, in which none bound the electron, and then the likeliest of them with r²SCAN+rVV10. In r²SCAN+rVV10, at that k-point, the undistorted cell's lowest empty orbital is 63% on Mo, 23% on Se and 14% on W, counting only what lies within spheres about the atoms, which would miss much of it if it is s-like.", "No self-trapped electron was found. From the likeliest starting structure it spread too far to count as localised in both functionals, even when the forces that it exerts on the atoms were artificially increased. So the trapping energy is given as 0. A large polaron, wider than the cell, isn't ruled out.", "The remaining notes are on the crystal's structure and ground state.", "The crystal's relaxation began in space group Amm2 with 6 atoms in the primitive cell, and ended within 0.03 Å of the higher symmetry of space group P-6m2.", "At its size, the gap in r²SCAN+rVV10 is typically 20 to 40% too narrow, by our tests, and can be under half the real one."]}, "run_times": {"this_property": ["Our DFT code, r²SCAN single point, 2 runs (6 atoms): 6 s (96 k-points) and 13 s (363 k-points) on 4 vCPUs (AMD EPYC).", "Our DFT code, r²SCAN single point with band energies, 3 runs (6 atoms, 96 k-points): from 12 s (bands at 131 k-points) to 16 s (bands at 56 k-points) on 4 vCPUs (AMD EPYC), summing to 42 s.", "Our DFT code, r²SCAN DFPT Γ-point phonons, permittivity and Born charges with their ground state (6 atoms, 200 k-points, further k-points of its own for the field's response): 44 s on 16 vCPUs (AMD EPYC)."]}}